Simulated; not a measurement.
{"step": "CHNH2* → CHNH* + H*", "face": "HfN(100)", "about": "Part of a network of reactions for the thermal atomic layer deposition of HfN on itself. The slab was cut from the crystal at rev-vdW-DF2's lattice (a = 4.529 Å), and is 6.9 Å thick, with its lowest 50% of atoms held and Hf and N outermost. In rev-vdW-DF2 it had the lowest surface energy of 6 endings with the film's own formula, of 6 low-index faces that aren't polar, each in its smallest cell. In rev-vdW-DF2's tests of this slab with Cl, CO and an adatom, a finer k-mesh than the energies' moved an energy of adsorption by up to 0.02 eV (1.1%), a wider cell (where the site was the same) by 0.01 eV (0.6%), and more held layers by 0.07 eV (3.0%), where the percentages are of those energies' mean size. Its low work function can bring the program's warning of density in the vacuum, but 7.5 Å more vacuum moved the energies of NH₃, NH₂ and Br by at most 0.001 eV (0.1% of their binding). Vibrations are taken on a rigid slab, so by the reduced mass the stretch of a bond to one of its N, other than H's, can be a quarter or more too low.", "method": "Plane-wave PAW DFT in our DFT code. rev-vdW-DF2 made the structures and vibrations, from starts that learned potentials proposed, and r²SCAN+rVV10, optB88-vdW and RPBE are single points on those structures. optB88-vdW is close kin to rev-vdW-DF2, so their agreement shows little, and RPBE has no dispersion, so it binds large fragments too weakly. A star marks what is adsorbed. Each fragment is alone in its cell on a clean face, where a film that grows is crowded and rough. Energies are electronic, with no zero-point energy unless they say so. The slab is Hf40N40, with its lowest 40 atoms held, in a cell of 1.03 nm² by 25 Å, with a dipole correction. Its k-mesh is 2×2 shifted for structures and 3×3 for energies, which are extrapolated from a Gaussian smearing of 0.2 eV. Each energy had a search for lower electronic states. rev-vdW-DF2's also tested for a magnet, and the other methods have spin only where it found one. Wavenumbers are with the slab held still, so by the reduced mass the stretch of a bond to one of its atoms is too low, by up to about half where that atom is much the lighter. Reactants and products are each at their lowest found, and apart, from runs that aren't among those timed here. Atoms count as bonded within 1.22 times the sum of their covalent radii plus 0.1 Å, and hollows of different stacking aren't told apart.", "search": "The learned potential PET-MAD began 18 scans and 40 guesses with the bonds half made, and refined the lowest, which it also tried at 24 other places. Another learned potential climbed from 32 copies of the lowest tops. DFT tried 2 of the lowest paths, and a lower one may exist. Moves between sites and conformers are taken to be faster than the step. One calculator jumped between all these structures, which is the likely cause of any warning on its trajectory's energy.", "known_errors": ["Against 15 barriers of small molecules on Ru, Rh, Ir and NiAl, derived from measurements (three are those of functionals that match molecular beams, one of them RPBE), the mean absolute error was 0.41 eV (46% of the mean size) in rev-vdW-DF2, 0.50 (55%) in r²SCAN+rVV10, 0.35 (39%) in optB88-vdW and 0.16 (18%) in RPBE. On average rev-vdW-DF2 put the 7 from the gas 0.56 eV (77%) too low, the 5 splittings on the surface 0.29 eV (31%) too low and the 3 recombinations 0.28 eV (22%) too high. In rev-vdW-DF2, 29 differences between them of over 0.2 eV (0.87 on average) were 58% off, and 86% had the right sign. So rev-vdW-DF2 missed our pass mark (0.2 eV and 25%, with differences under 50% off and 85% right in sign). RPBE met it. Trends between faces are barely tested. No measured case had a halogen, a precursor or a large ligand, or was on Mo or a silicide.", "A random 162 steps were searched again on PET-MAD alone, about three times as hard and from another seed. In rev-vdW-DF2 its top was over 0.1 eV lower (about 14% of a typical barrier) in 24, and that much higher in 11. Only 10 of the lower ones were converged saddles that lead to the products, and those were at most 0.5 eV lower.", "As a test of the program alone, VASP made r²SCAN+rVV10 single points on the same structures for 1099 steps of smaller fragments without spin. Its barriers differed from our DFT code's by a mean 0.004 eV (0.6% of their mean size), and by at most 0.03."], "outcome": "The top is a saddle that was converged on DFT's forces, with a negative curvature along its mode. DFT relaxations from its two sides gave the structures before and after it. Those could stop at 0.05 eV/Å, so either may be a shelf and no true minimum.", "top_above_the_reactants_eV": {"rev-vdW-DF2": 0.54, "r²SCAN+rVV10": 0.61, "optB88-vdW": 0.51, "RPBE": 0.5, "range": "0.11 eV, 20% of their mean size (0.10 eV without RPBE)"}, "reaction_energy_eV": {"rev-vdW-DF2": -0.98, "r²SCAN+rVV10": -1.1, "optB88-vdW": -1.13, "RPBE": -1.17, "range": "0.19 eV, 17% of their mean size (0.15 eV without RPBE)", "signs": "agree"}, "rates": {"about": "By transition-state theory, at kT/h over the highest in free energy of the top and the two sides, with no tunnelling, diffusion or count of equivalent paths. Where two fragments meet, a constant is per site, and is to be multiplied by both coverages. The adsorbate's atoms vibrate harmonically on a rigid slab, with imaginary modes and those under 50 cm⁻¹ raised to that, which understates the entropy of what is loosely bound.", "°C": [200, 300, 400], "forward": {"rev-vdW-DF2_zero_point_change_to_the_top_eV": -0.18, "rev-vdW-DF2_prefactor_over_the_top_at_300_°C_per_s": "8.8e+12", "log10_rate_constant_per_s": {"rev-vdW-DF2": [9.1, 9.8, 10.4], "r²SCAN+rVV10": [8.4, 9.2, 9.8], "optB88-vdW": [9.4, 10.0, 10.5], "RPBE": [9.5, 10.2, 10.6], "range": [1.1, 1.0, 0.8], "range_without_RPBE": [1.0, 0.8, 0.7]}}, "backward": {"rev-vdW-DF2_zero_point_change_to_the_top_eV": -0.02, "rev-vdW-DF2_prefactor_over_the_top_at_300_°C_per_s": "5.6e+12", "log10_rate_constant_per_s": {"rev-vdW-DF2": [-3.2, -0.4, 1.5], "r²SCAN+rVV10": [-5.3, -2.1, 0.1], "optB88-vdW": [-4.5, -1.5, 0.6], "RPBE": [-4.9, -1.8, 0.4], "range": [2.1, 1.7, 1.4], "range_without_RPBE": [2.1, 1.7, 1.4]}}}, "in_rev-vdW-DF2": {"apart": {"CHNH2*": "C to 2 Hf; N to 1 Hf", "CHNH*": "C to 1 Hf; N to 1 Hf", "H*": "H to 1 Hf"}, "along_the_path": {"before": {"eV_against_the_top_on_the_structures_mesh": -0.46, "parting_N3–H4_Å": 1.03, "bonded": "C to 1 Hf; N to 1 Hf"}, "top": {"eV_against_the_top_on_the_structures_mesh": 0.0, "parting_N3–H4_Å": 1.35, "bonded": "C to 1 Hf; N to 1 Hf; H to 1 Hf"}, "after": {"eV_against_the_top_on_the_structures_mesh": -1.57, "parting_N3–H4_Å": 3.39, "bonded": "C to 1 Hf; N to 1 Hf; H to 1 Hf"}}, "at_the_top": {"bonds_to_the_slab_Å": {"C1–Hf(s)": [2.24], "N3–Hf(s)": [2.3], "H4–Hf(s)": [2.19]}, "own_bonds_Å": {"C1–H2": 1.11, "C1–N3": 1.38, "N3–H4": 1.35, "N3–H5": 1.03}, "bader_charge_e": -0.98, "bader_charges_e": {"C1": -0.09, "H2": -0.03, "N3": -1.12, "H4": -0.07, "H5": 0.34}, "work_function_eV": {"clean": 2.87, "with_it": 2.96}, "d_band_centre_of_the_bonded_atoms_when_clean_eV": 1.44, "largest_move_of_a_slab_atom_Å": 0.25, "wavenumbers_cm-1": "1171i 131 228 331 375 472 593 754 1031 1065 1163 1264 1344 2902 3310", "structure_Å": "C1 0.00 0.00 2.16; H2 0.03 0.46 3.17; N3 0.50 -1.28 2.13; H4 1.78 -1.39 1.71; H5 0.63 -1.74 3.05; Hf(s) -0.39 0.78 0.10; Hf(s) 0.64 -2.23 0.04"}}, "run_times": ["a search for a fragment's poses with the learned potential PET-MAD (85 atoms): 112 s on 16 vCPUs (AMD EPYC).", "a search for a step's saddles with the learned potential PET-MAD (85 atoms): 602 s on 16 vCPUs (AMD EPYC).", "rev-vdW-DF2 search for a saddle and its ends in our DFT code, with the learned potential PET-MAD choosing the steps (85 atoms): 1,053 s on 16 vCPUs (AMD EPYC).", "rev-vdW-DF2 relaxation of a slab in our DFT code (80 atoms): 41 s on 16 vCPUs (AMD EPYC).", "rev-vdW-DF2 single point on a slab in our DFT code, with a search for lower electronic states, 3 runs (80 to 85 atoms): 50 to 641 s each on 16 vCPUs (AMD EPYC, Intel Xeon).", "r²SCAN+rVV10 single point on a slab in our DFT code, with a search for lower electronic states, 2 runs (80 to 85 atoms): 185 to 805 s each on 16 vCPUs (AMD EPYC, Intel Xeon).", "optB88-vdW single point on a slab in our DFT code, with a search for lower electronic states, 2 runs (80 to 85 atoms): 68 to 228 s each on 16 vCPUs (AMD EPYC, Intel Xeon).", "RPBE single point on a slab in our DFT code, with a search for lower electronic states, 2 runs (80 to 85 atoms): 60 to 139 s each on 16 vCPUs (AMD EPYC, Intel Xeon).", "searches for saddles and their ends with a learned potential, and not DFT (85 atoms): 16 s on one shared H100.", "rev-vdW-DF2 force constants of an adsorbate by finite differences in our DFT code (85 atoms): 893 s on 16 vCPUs (AMD EPYC)."]}